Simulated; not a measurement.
{"formula": "Y5Ru2", "space_group": "C2/c", "property": "relaxed structure and formation energy", "method": {"name": "r²SCAN", "program": "dft", "known_error": "On alloys and other crystals with few anions or none in our tests, it missed measured formation enthalpies by 0.05 eV per atom and volumes by 1.5% on average."}, "notes": ["A learned potential took the relaxation's first steps, and DFT finished it. No distortion of lower symmetry was looked for, except any that an order of spins or orbitals brings, so the crystal may be unstable against one.", "The hull is built from a list of measured and predicted phases of these elements, in the same method. Most of those were relaxed by a learned potential and then loosely by DFT, which in a few left the potential's cell as it was.", "In our tests the cohesive energies of 22 transition metals missed by 0.4 eV per atom on average, and a compound carries its elements' errors in proportion.", "The states at the Fermi level are averaged over about 0.1 eV.", "A label such as Y1 counts that element's sites, in the structure's order.", "The formation energy is relative to hcp Y (ferromagnetic in r²SCAN, unlike the real metal; the moments lower it by about 40 meV per atom) and hcp Ru.", "Our list of phases has no other structure of this formula, so none was compared."], "values": {"formation_energy_eV_per_atom": -0.323, "energy_above_hull_meV_per_atom": 0, "cohesive_energy_eV_per_atom": 5.06, "band_gap_eV": 0.0, "states_at_fermi_level_per_eV_per_atom": 0.77, "unenhanced_sommerfeld_coefficient_mJ_per_K2_per_mol_of_atoms": 1.83, "density_g_per_cm3": 5.88, "volume_Å3_per_atom": 26.07, "magnetic_order": "none", "dimensions_of_bonding": 3, "is_polar": false, "nearest_neighbours_Å": {"Y–Ru": 2.72}, "neighbours": {"Y1": "4 Ru (2 at 2.91 and 2 at 2.96 Å) and 6 Y (2 at 3.39, 2 at 3.47 and 2 at 3.63 Å)", "Y2": "3 Ru (1 at 2.72, 1 at 2.78 and 1 at 3.44 Å, the nearest two 138° apart) and 7 Y at 3.47 to 3.67 Å", "Y3": "3 Ru (1 at 2.82, 1 at 2.92 and 1 at 3.06 Å) and 10 Y at 3.39 to 3.87 Å", "Ru": "8 Y (7 at 2.72 to 3.06 and 1 at 3.44 Å)"}, "lowest_mixture_of_other_formulas": [{"formula": "Y7Ru3", "space_group": "Pnma", "share_of_atoms": 0.714, "formation_energy_eV_per_atom": -0.326, "structure_is_by_analogy": true}, {"formula": "Y3Ru", "space_group": "Pnma", "share_of_atoms": 0.286, "formation_energy_eV_per_atom": -0.293, "structure_is_from": "the Materials Project"}], "energy_above_that_mixture_meV_per_atom": -6}, "measured": ["The measured enthalpy of formation is −0.283 ± 0.032 eV per atom, by direct-synthesis calorimetry, taken here to be of the form with space group C2/c (Selhaoui and Kleppa, Journal de Chimie Physique et de Physico-Chimie Biologique, 1993).", "A measured enthalpy of formation is usually for about 298 K, and from the elements in their standard states. It includes zero-point motion and the heat that the compound and its elements take up from 0 K, which a calculated formation energy leaves out.", "Measured: formation enthalpy -191.1 kJ/mol (powder, direct synthesis calorimetry at 1473 K).", "Measured: formation enthalpy -191 kJ/mol (give or take 0.032, by direct-synthesis calorimetry)."], "structure": {"cell": {"a": 15.845, "b": 6.387, "c": 7.27, "beta": 97.19}, "sites": [["Y", "4e", 0, 0.0765, 0.25], ["Y", "8f", 0.0935, 0.3904, 0.9115], ["Y", "8f", 0.2156, 0.0758, 0.3153], ["Ru", "8f", 0.1113, 0.2163, 0.5765]], "relaxed_in": "r²SCAN", "before_relaxation": {"source": "a calculated one from the Materials Project", "space_group": "C2/c", "cell": {"a": 15.835, "b": 6.359, "c": 7.314, "beta": 97.1}, "sites": [["Y", "4e", 0, 0.0797, 0.25], ["Y", "8f", 0.0935, 0.385, 0.9154], ["Y", "8f", 0.2174, 0.0763, 0.3148], ["Ru", "8f", 0.1099, 0.2128, 0.5759]]}}, "notes_on_the_results": {"notes": ["The relaxed crystal is itself among the listed phases, one from the Materials Project, and the Materials Project or the COD lists a sample in its space group.", "No lower state came from starting with parallel or opposed spins."]}, "run_times": {"relaxation_and_ground_state": ["r²SCAN single point, 2 runs (14 atoms): 10 s (100 k-points, light settings) and 34 s (30 k-points, spin-polarised) on 4 vCPUs (AMD EPYC).", "r²SCAN single point, 20 runs: from 14 s (14 atoms, 240 k-points) to 2.0 min (14 atoms, 100 k-points, spin-polarised, light settings) on 16 vCPUs (AMD EPYC), summing to 18 min.", "r²SCAN relaxation (14 atoms, 100 k-points, 7 steps): 53 s on 16 vCPUs (AMD EPYC).", "r²SCAN single point with band energies (14 atoms, 120 k-points, bands at 183 k-points): 26 s on 16 vCPUs (AMD EPYC).", "Together these used 5.2 vCPU-hours."]}}